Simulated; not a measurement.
{"molecule": "MnCp(C2Me2)(CO)", "what": "The cross section and rate for the ionisation of (2-butyne)(carbonyl)(cyclopentadienyl)manganese by electrons, with its polarisability, in the gas", "formula": "C10H11MnO", "ligands": {"Cp": "cyclopentadienyl", "C2Me2": "2-butyne", "CO": "carbonyl"}, "about": "Each species is calculated as one molecule in vacuum, in its lowest form found. Molecules are chosen to fill series, and some have never been made.", "series": ["The ions of MCp(C2Me2)(CO), in the gas", "The ions of MnCp(CO)L (L neutral), in the gas"], "method": {"structure": "The lowest form found of the neutral, a triplet, from starts that the learned potential OrbMol-v2 proposed. It was relaxed in ωB97X-D3(BJ), in PySCF.", "cross_section": "The binary-encounter-Bethe (BEB) model of Kim and Rudd (Phys. Rev. A 50, 3954), a formula with no fitted constant, on the binding and kinetic energies of Hartree–Fock orbitals from PySCF 2.15.1. Those are in def2-TZVP. The level with the largest share (55%) of the orbital that ωB97X-D3(BJ)'s ion lacks is moved to ωB97M-V's vertical ionisation energy, as is any that lies above that, and the others keep Hartree–Fock's energies, which are often too deep. The rates depend strongly on those levels, so they're rougher than the peak. It's the total over all the ions that a collision gives, but leaves out excitation followed by autoionisation. Orbitals of like energies are listed together. Atoms beyond Ne have that basis uncontracted, and SBKJC core potentials, after Huo and Kim (Chem. Phys. Lett. 319, 576). Ionisation from those cores is left out.", "on_G₀W₀'s_levels": "The same sum, on ωB97X-D3(BJ)'s orbitals in that basis, with their binding energies from PySCF's G₀W₀ (density-fitted, by analytic continuation), and with no level moved. Each estimates a band of the photoelectron spectrum, without spin–orbit coupling, though beyond about 20 eV a real band often breaks up into satellites. Levels that DFT puts deeper than 40 eV only keep DFT's energies, and are marked so. A level's make-up is Löwdin's, in the free atoms' orbitals. Each spin has levels of its own, which only roughly stand for the ion's multiplets.", "dipole_and_polarisability": "ωB97M-V without its VV10 term, in PySCF, with all electrons in x2c-TZVPPall and diffuse functions. The polarisability is the electronic part alone, from the dipole in small static fields."}, "checks_against_measurements": ["On 1 measured peak cross section of a transition metal's compound, BEB on Hartree–Fock's levels is off by 0.30 Å² (2.0%), but that is too few to judge. BEB on G₀W₀'s levels is off by 9.7%.", "The rates, and the cross sections away from the peak, aren't checked.", "On 23 measured first photoelectron bands of transition metals' compounds (mostly closed shells), G₀W₀ is off by a mean of 0.25 eV (2.6%) and at most 0.7 eV, which passes the limit of 5% that was set beforehand. Their deeper levels aren't checked.", "On 16 measured polarisabilities (of hydrides, halides, three metallocenes and OsO4), ωB97M-V is off by a mean of 0.31 Å³ (3.6%), which passes the limit of 6% that was set beforehand, as do its trends. It had no case like this one, so this counts as unchecked."], "doubts": ["Some of these results are doubtful; see the notes after them."], "vertical_ionisation_energy_eV": {"ωB97M-V": 6.41, "PBE0-D3(BJ)": 6.45, "r²SCAN-D4": 6.24, "B2GP-PLYP-D3(BJ)": 6.21}, "Hartree–Fock_orbitals_[binding_eV,kinetic_eV,electrons]": [[6.8, 51.4, 1], [8.3, 54.8, 1], [8.6, 46.1, 1, "moved to the ionisation energy"], [9.6, 33.2, 2], [9.8, 35.3, 1], [10.2, 31.9, 1], [10.5, 29.6, 1], [10.6, 55.7, 1], [11.8, 38.1, 1], [13.7, 67.2, 1], [13.8, 57.8, 1], [14.3, 54.7, 1], [14.8, 35.7, 1], [14.8, 39.1, 5], [15.2, 45.6, 2], [15.3, 27.6, 1], [15.4, 36.8, 1], [15.4, 57.2, 1], [15.5, 33.1, 3], [15.8, 32.8, 2], [16.0, 26.1, 1], [16.2, 36.3, 1], [16.2, 40.5, 2], [16.2, 49.0, 1], [16.5, 97.1, 1], [16.8, 153.1, 1], [16.9, 53.1, 1], [17.3, 40.6, 1], [17.3, 97.9, 1], [17.8, 143.5, 1], [18.0, 72.0, 1], [18.3, 39.1, 1], [19.5, 65.3, 1], [19.7, 26.4, 1], [20.0, 38.3, 1], [20.6, 35.9, 1], [20.6, 39.4, 3], [20.9, 55.3, 1], [25.0, 40.2, 2], [26.7, 41.7, 4], [27.0, 36.2, 2], [29.3, 42.1, 2], [32.6, 38.2, 2], [37.9, 75.5, 1], [38.8, 77.4, 1], [61.5, 92.9, 1], [63.4, 92.0, 2], [74.0, 95.0, 3], [101.5, 50.6, 1], [111.0, 51.5, 1], [306.0, 435.9, 20], [559.4, 794.4, 2]], "BEB_cross_section_Å²": {"8 eV": 0.374, "10 eV": 1.08, "12 eV": 2.35, "15 eV": 4.3, "20 eV": 9.1, "30 eV": 16.9, "50 eV": 23.8, "70 eV": 25.6, "100 eV": 25.3, "200 eV": 20.6, "500 eV": 12.4, "1000 eV": 7.62}, "its_peak": {"eV": 80, "Å²": 25.7}, "BEB_rate_coefficient_for_Maxwellian_electrons_m³_per_s": {"kT = 2 eV": {"value": 1.4e-15, "with_the_methods'_highest_and_lowest_ionisation_energies": [1.4e-15, 1.5e-15]}, "kT = 3 eV": {"value": 7.6e-15, "with_the_methods'_highest_and_lowest_ionisation_energies": [7.6e-15, 7.9e-15]}, "kT = 5 eV": {"value": 3.8e-14, "with_the_methods'_highest_and_lowest_ionisation_energies": [3.8e-14, 3.9e-14]}, "kT = 10 eV": {"value": 1.8e-13, "with_the_methods'_highest_and_lowest_ionisation_energies": [1.8e-13, 1.8e-13]}}, "on_G₀W₀'s_levels": {"G₀W₀_levels_[binding_eV,kinetic_eV,electrons,make-up]": [[6.5, 106.2, 1, "64% Mn 3d, 21% C 2p"], [6.6, 94.7, 1, "63% C 2p, 33% Mn 3d"], [7.7, 87.0, 1, "51% Mn 3d, 35% C 2p"], [7.9, 118.0, 1, "64% Mn 3d, 26% C 2p"], [8.1, 122.8, 1, "67% Mn 3d, 22% C 2p"], [8.9, 54.1, 1, "75% C 2p"], [9.0, 42.3, 2, "84% C 2p"], [9.0, 109.9, 1, "62% Mn 3d, 27% C 2p"], [9.5, 61.2, 1, "67% C 2p, 25% Mn 3d"], [9.9, 33.5, 1, "81% C 2p"], [9.9, 73.0, 1, "56% C 2p, 31% Mn 3d"], [10.1, 42.1, 1, "75% C 2p"], [10.3, 99.1, 1, "55% Mn 3d, 38% C 2p"], [13.0, 38.8, 6, "74% C 2p"], [13.6, 34.7, 2, "70% C 2p, 25% H 1s"], [13.9, 37.1, 3, "57% C 2p, 23% H 1s"], [13.9, 38.9, 1, "66% C 2p, 26% H 1s"], [14.4, 29.0, 2, "59% C 2p, 32% H 1s"], [14.6, 33.7, 4, "59% C 2p, 22% H 1s"], [14.6, 42.9, 5, "57% C 2p, 23% O 2p"], [14.8, 45.3, 1, "47% O 2p, 41% C 2p"], [15.3, 37.2, 2, "57% C 2p"], [16.2, 41.0, 2, "54% C 2p"], [17.5, 27.7, 2, "55% C 2p, 29% H 1s"], [17.9, 46.1, 2, "36% C 2p, 25% C 2s"], [17.9, 54.3, 2, "26% O 2p, 24% C 2p"], [18.0, 36.8, 2, "48% C 2p, 25% C 2s"], [21.7, 41.9, 2, "38% C 2s, 37% C 2p"], [22.5, 42.4, 4, "55% C 2s, 30% C 2p"], [23.5, 37.0, 2, "53% C 2s, 26% H 1s"], [24.8, 42.4, 2, "74% C 2s"], [27.0, 39.0, 2, "63% C 2s, 25% C 2p"], [33.3, 77.8, 2, "58% O 2s"], [54.9, 92.7, 1, "99% Mn 3p", "DFT's"], [56.3, 92.1, 2, "98% Mn 3p", "DFT's"], [58.9, 93.5, 3, "98% Mn 3p", "DFT's"], [88.6, 50.4, 1, "95% Mn 3s", "DFT's"], [91.5, 50.8, 1, "95% Mn 3s", "DFT's"], [280.0, 435.4, 20, "99% C 1s", "DFT's"], [524.0, 793.7, 2, "100% O 1s", "DFT's"]], "BEB_cross_section_Å²": {"8 eV": 0.238, "10 eV": 1.08, "12 eV": 2.56, "15 eV": 5.22, "20 eV": 11.4, "30 eV": 20.5, "50 eV": 28.3, "70 eV": 30.2, "100 eV": 29.7, "200 eV": 24.2, "500 eV": 14.6, "1000 eV": 8.93}, "its_peak": {"eV": 78, "Å²": 30.3}, "BEB_rate_coefficient_for_Maxwellian_electrons_m³_per_s": {"kT = 2 eV": 1.5e-15, "kT = 3 eV": 8.6e-15, "kT = 5 eV": 4.6e-14, "kT = 10 eV": 2.1e-13}, "agreement": "Its first level, at 6.47 eV, is 1% above ωB97M-V's vertical ionisation energy. Its peak is 18% above that on Hartree–Fock's levels, and its rate at kT = 3 eV is 13% above theirs."}, "in_ωB97M-V": {"dipole_moment_D": 2.22, "mean_polarisability_Å³": 21.4}, "atoms_in_ωB97X-D3(BJ)_Å": "Mn 0.000 0.000 0.000; C 1.332 1.046 -1.413; C 2.077 0.708 -0.238; C 1.533 1.426 0.859; C 0.396 2.125 0.393; C 0.287 1.913 -1.030; H 1.521 0.667 -2.417; H 2.957 0.067 -0.207; H 1.876 1.375 1.893; H -0.257 2.760 0.990; H -0.466 2.356 -1.681; C 1.889 -2.568 -0.461; C 0.617 -1.875 -0.134; C -0.609 -1.929 0.187; C -1.829 -2.711 0.510; H 1.741 -3.657 -0.540; H 2.304 -2.203 -1.413; H 2.644 -2.380 0.318; H -2.639 -2.494 -0.204; H -1.614 -3.791 0.477; H -2.207 -2.460 1.513; C -1.738 0.194 0.386; O -2.857 0.332 0.634", "notes_on_the_results": {"doubts": ["The methods disagree on the spin of MnCp(C2Me2)(CO): the singlet is lower in r²SCAN-D4 and B2GP-PLYP-D3(BJ), by up to 0.58 eV. The relaxed MnCp(C2Me2)(CO) is taken as the triplet in every method.", "In the reference determinant of B2GP-PLYP-D3(BJ), MnCp(C2Me2)(CO) is a mixture of spins (⟨S²⟩ is 2.68, against 2.00 for a pure triplet), which makes B2GP-PLYP-D3(BJ) less sure.", "In the reference determinant of B2GP-PLYP-D3(BJ), MnCp(C2Me2)(CO)⁺ at the neutral's structure is a mixture of spins (⟨S²⟩ is 1.46, against 0.75 for a pure doublet), which makes B2GP-PLYP-D3(BJ) less sure."]}, "run_times": ["ωB97X-D3(BJ) relaxations of a neutral species, with its vibrations, and its single points in four functionals and with spin–orbit coupling, and its ions at that structure, its Hartree–Fock orbitals and its dipole in small fields, in PySCF (23 atoms): 3,378 s on 16 vCPUs (Intel Xeon).", "ωB97X-D3(BJ) single points of a neutral and its cation, with the neutral's Hartree–Fock orbitals and G0W0 levels, in PySCF (23 atoms): 583 s on 16 vCPUs (AMD EPYC)."]}